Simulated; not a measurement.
{"formula": "Ta6NiAl2", "space_group": "P-62m", "property": "optical response and colour of a metal", "method": {"name": "r²SCAN", "program": "dft", "known_error": "In our tests on 21 metals, its reflectance near 633 nm missed the measured one by 4 percentage points in the median, but by 19 to 28 in copper, TiN and AuAl₂, and in an earlier test by 38 in VN."}, "notes": ["The spectrum is that of independent particles, without local fields or spin–orbit coupling. The free electrons' damping isn't calculated, but taken as 0.1 eV. The transitions between bands are smeared by 0.1 eV, and their lifetimes, which would smooth peaks and dips, are left out.", "A reflectance is a flat surface's at normal incidence, and the colour is that of its mirror reflection in daylight. They and ε are means over polarisations. The film is free-standing and has that mean ε, and the sunlight is AM1.5G. The sphere is far smaller than the wavelength, and a value for a range is a mean over photon energy.", "The lowest plasmon is taken as the first energy at which ε₁ rises through zero with an ε₂ under 2, or under 5 if that zero is sharp. The strongest peak of energy loss can lie far higher. Over 8 eV ε₁ often grazes zero, so the plasmon can be many eV wide, and another zero could have counted. Its energy hasn't been tested against measurement."], "structure": {"cell": {"a": 7.151, "c": 3.395}, "sites": [["Ta", "3f", 0.4041, 0, 0], ["Ta", "3g", 0.7479, 0, 0.5], ["Ni", "1a", 0, 0, 0], ["Al", "2d", "1/3", "2/3", 0.5]], "relaxed_in": "r²SCAN", "starting_structure": "a calculated one from the Alexandria database"}, "values": {"unscreened_plasma_energy_of_free_electrons_eV": 3.18, "least_unscreened_plasma_energy_over_polarisations_eV": 1.62, "polarisation_of_plasmon_and_onset": "along c", "lowest_plasmon_eV": 20.14, "interband_onset_eV": null, "reflectance_percent": {"450 nm": 52, "550 nm": 55, "633 nm": 55, "650 nm": 55}, "permittivity_at_633_nm": {"ε1": 5.5, "ε2": 26}, "interband_ε2": {"0.5 eV": 40, "0.75 eV": 27, "1 eV": 37, "1.25 eV": 36, "1.5 eV": 30, "2 eV": 25, "3 eV": 18, "5 eV": 13}, "colour_CIELAB": {"L*": 79, "a*": -1, "b*": 2, "C*": 3}, "sunlight_absorbed_by_an_opaque_piece_percent": 43, "daylight_through_a_10_nm_film_percent": 18, "width_of_hyperbolic_range_eV": 0.0, "absorption_of_a_small_sphere_in_water_um2_per_um3": {"400 to 700 nm": 12, "700 to 1350 nm": 4.0}, "mean_interband_ε2_from_800_to_2500_nm": 33}, "ground_state": {"method": "r²SCAN", "program": "dft", "energy_above_hull_meV_per_atom": 75, "magnetic_order": "none"}, "notes_on_the_results": {"notes": ["The free electrons' plasma energy is 3.18 eV (1.6 across c and 5.0 along c). The plasmon is given for light polarised along c, where the crystal conducts best. That polarisation's ε₁ first rises through zero at 1.52 eV, but with an ε₂ of 20 that is too damped to count as a plasmon. The lowest zero that is sharp, or has little loss, is the plasmon at 20.14 eV. By axis, the lowest plasmons are: 7.43 eV (a zero at 0.13 eV is too damped) across c and none under 8 eV (a zero at 1.52 eV is too damped) along c.", "Up to 8 eV, the mean ε₂ of the transitions between bands has a local peak of 42 at 1.1 eV. For light polarised along c, the ε₂ of the transitions between bands is already over 1 at 0.3 eV, the lowest energy that is looked at, so no onset is given. A clear window, in which it stays under 1 just above the plasmon, is looked for only where the plasmon lies under 5 eV.", "At 633 nm, depending on the polarisation, it reflects 54% across c and 57% along c, a contrast of 3 points.", "The absorption of a small sphere of it in water has no strong, clear peak between 0.5 and 5 eV, but rises to 38 μm² per μm³ by 5 eV. The sphere's plasmon needs ε₁ near −3.5 and a small ε₂.", "From 0.3 eV, the lowest energy that is looked at, to 1.52 eV, ε₁ is negative for one polarisation and positive for another, and that is the widest of several such stretches. But to count as hyperbolic it has to be larger in size than ε₂ in both, and no such range is 0.05 eV wide. Within that stretch it comes nearest at 0.68 eV, where ε is 26 + 29i across c and −35 + 38i along c."]}, "run_times": {"this_property": ["r²SCAN single point with independent-particle optics (9 atoms, 468 k-points, 134 bands, k·p interpolation between the k-points): 82 s on 4 vCPUs (AMD EPYC)."]}}